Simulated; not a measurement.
{"formula": "Al2O3", "crystal": "Al2O3", "space_group": "R-3c", "property": "how much a point defect lowers the lattice thermal conductivity", "of": {"defect": "H on O's site", "site": "18e (0.3063, 0, 0.25)", "charge": 1, "unpaired_electrons": 0, "guest's_distance_from_that_site_in_r²SCAN_Å": 0.12, "masses_amu": {"H": 1.0, "O": 16.0}, "1e20_per_cm3_as_percent_of_the_atoms": 0.085}, "series": ["Defects on O's site in Al2O3, at a charge of +1, as scatterers of heat", "H on O's site in Al2O3, at each charge, as a scatterer of heat", "H on O's site in different crystals, at a charge of +1, as a scatterer of heat"], "method": {"programs": "VASP 6.6.1 for the forces, phono3py 4.13 for three-phonon scattering and the Boltzmann equation, FourPhonon 1.3 for four-phonon scattering, and our own scripts for the sum over the three lowest branches, isotope scattering (by Tamura's formula), relaxations, force constants and T-matrix", "steps": ["The defect's spin and starting structure were taken from a separate search of ours in VASP, among several structures. By that search's energies in r²SCAN, set against HSE06's band edges, this is its stable charge for Fermi levels from 0 to 7.04 eV above the valence-band top, in a gap of 8.11 eV.", "It was relaxed in r²SCAN in supercells of 80 and 160 sites, and from r²SCAN's structure in HSE06 and in PBEsol in 80, each at that method's own lattice constants, in a uniform background charge. Its distances and stretching constants are given for the large supercell in r²SCAN, and for the small one in the other two.", "In each of those, force constants were calculated for the guest and its first neighbours, and for any far-moved or spin-bearing atoms and their neighbours, by moves of ±0.02 Å, with symmetry used for equivalent atoms. In r²SCAN's small supercell that was done for the nearest 17 atoms, out to about the second neighbours, and every method takes the outer ones' part from there. HSE06 and PBEsol take the change from the small supercell to the large one from r²SCAN. Further out, to about 8 Å, the change in the force constants comes from the defect's strain and the pure crystal's third-order constants.", "Each phonon's rate of scattering is the T-matrix's, which holds to all orders for one defect in an endless crystal (after Mingo and others, 2010). It's averaged over the defect's orientations, multiplied by the concentration, and added to the phonon's other rates. A rate that is given for a frequency is a weighted mean over the phonons within about 12% of it, each scaled to it as the fourth power (or within about 20% and as the square, for the pure crystal's). So near a sharp resonance it can be far from the rate at that very frequency. Mass and bonds interfere, so their separate parts don't add up to the whole. A resonance here is a frequency at which one scattering channel's phase shift rises through an odd multiple of π/2, where that channel scatters as strongly as it can. It may be sharp or very broad, and is counted only if the shift goes on by at least 0.1π before it falls back. The shifts are found with the crystal's spectrum smoothed over about 0.2% of its highest frequency, so a resonance that needs a sharper feature of that spectrum, such as a flat band's edge, isn't counted. In 200 tests on coarser grids of frequencies and wavevectors, 96% gave the same result within 3%. In the others the lowest resonance moved by up to 60%, or was found on only one grid.", "The pure crystal was relaxed in each method, at 0 K and with no thermal expansion. HSE06's was relaxed in r²SCAN with the hybrid's change in the forces and stress added, as found in a supercell of 80 atoms.", "Its harmonic force constants come from moving each atom by ±0.02 Å, in r²SCAN in a supercell of 160 atoms. HSE06's and PBEsol's are those, plus the method's own difference from r²SCAN in 80 atoms. Each supercell has one k-point, away from Γ, and a cutoff of 420 eV. The dipoles' long-range part has VASP's Born charges in PBEsol, and the electronic permittivity in r²SCAN from our DFT code. It's multiplied by 1.01 in HSE06 and 0.92 in PBEsol, as fitted to their distant force constants.", "Its third- and fourth-order constants were fitted to the forces in small, randomly shaken supercells, in r²SCAN and in PBEsol. HSE06 has no fit of its own. It takes r²SCAN's, with the third order multiplied by 0.99, the ratio of the two methods' cubic forces in one shaken supercell.", "The conductivity is the lattice's alone, with three-phonon, four-phonon and natural isotope scattering, and is a mean over directions unless one is named. Relaxation times were summed over a mesh of 2,535 wavevectors, except in the three lowest branches, which our own script summed over 6,000 distinct ones that crowd towards Γ. There the three- and four-phonon rates are interpolated, with the three-phonon ones near Γ calculated on meshes two and four times as fine. For longer waves than were calculated, both are taken to fall as the square of the frequency. What the full solution of the Boltzmann equation adds to the relaxation times' result was taken from a mesh of 441 wavevectors, and the tunnelling between branches was added."], "known_error": "This method missed our pass mark against measurements at 300 K. For 11 impurities that give few free carriers, r²SCAN's added thermal resistivity is typically off by a factor of 1.6, either way, where the mark was 1.5. The worst three are off by 2.5 to 3, and the conductivity itself typically by 22%. Of 21 pairs of their samples that differ clearly, 15 are in the right order. A twelfth impurity gave no result. No oxide is in that check. It's much worse for dopants that give free carriers. For five in Si, 3C-SiC and GaN, the measured added resistivity is typically four times r²SCAN's, and can be far more, probably because the carriers' own scattering is left out. So these values aren't those of a crystal with that many free carriers. The change in the force constants is cut off beyond the nearest atoms, in every method alike. Against r²SCAN's own forces for a frozen sound wave, on ten dopants, that put the bonds' part of the scattering off by about 10% in the middle of the acoustic band, and by a typical factor of 1.5 (2.7 at worst) at the lowest frequencies tested, either way. Against published calculations of 12 defects, r²SCAN's added resistivity is within 40% for nine. For three shallow dopants it's about two to four times smaller than theirs, which we haven't explained."}, "results": {"r²SCAN": {"mean_conductivity_at_300_K_without_free_carriers_W_per_m_K": {"pure": 38.8, "1e17 per cm³": 38.8, "1e18 per cm³": 38.8, "1e19 per cm³": 38.4, "1e20 per cm³": 35.3, "1e21 per cm³": 23.7}, "defects_per_cm3_that_lower_it_by": {"a tenth": 1.1e+20, "half": "over 1e21"}, "with_1e20_defects_per_cm3": {"fall_at_300_K_percent": 9.0, "added_thermal_resistivity_at_300_K_m_K_per_kW": 2.5, "conductivity_at_300_K_with_part_of_the_scattering_W_per_m_K": {"the change of mass alone": 38.4, "the change of the bonds alone": 34.4}, "other_conductivities_W_per_m_K": {"across c, at 300 K": {"pure": 38.9, "with_defects": 35.4}, "along c, at 300 K": {"pure": 38.7, "with_defects": 35.2}, "at 200 K": {"pure": 76.0, "with_defects": 64.7}, "at 400 K": {"pure": 26.5, "with_defects": 24.9}, "at 600 K": {"pure": 16.7, "with_defects": 16.1}, "with boundaries that limit free paths to 20 nm, at 300 K": {"pure": 13.3, "with_defects": 12.2}, "with boundaries that limit free paths to 100 nm, at 300 K": {"pure": 22.5, "with_defects": 20.2}, "with boundaries that limit free paths to 1000 nm, at 300 K": {"pure": 32.2, "with_defects": 28.9}}, "below_which_half_of_the_heat_is_carried_by_relaxation_times_at_300_K": {"frequency_THz": {"pure": 5.1}, "free_path_nm": {"pure": 53}}, "mean_scattering_rates_of_phonons_at_300_K_per_ns": {"2 THz": {"by_the_defects": 0.29, "by_their_mass_alone": 0.02, "by_their_bonds_alone": 0.28, "in_the_pure_crystal": 33}, "3 THz": {"by_the_defects": 1.5, "by_their_mass_alone": 0.096, "by_their_bonds_alone": 1.5, "in_the_pure_crystal": 75}, "4 THz": {"by_the_defects": 5.2, "by_their_mass_alone": 0.28, "by_their_bonds_alone": 5.8, "in_the_pure_crystal": 130}, "6 THz": {"by_the_defects": 31, "by_their_mass_alone": 1.2, "by_their_bonds_alone": 70, "in_the_pure_crystal": 260}, "8 THz": {"by_the_defects": 63, "by_their_mass_alone": 2.5, "by_their_bonds_alone": 76, "in_the_pure_crystal": 360}, "12 THz": {"by_the_defects": 92, "by_their_mass_alone": 12, "by_their_bonds_alone": 81, "in_the_pure_crystal": 350}}}, "lowest_resonance": {"frequency_THz": 11}, "the_guest's_neighbours": [{"to": "2 Al", "distance_Å": 1.9, "stretching_constant_eV_per_Å2": -0.1}, {"to": "2 Al", "distance_Å": 2.16, "stretching_constant_eV_per_Å2": -1.4}], "O's_neighbours_in_the_pure_crystal": [{"to": "2 Al", "distance_Å": 1.85, "stretching_constant_eV_per_Å2": 6.7}, {"to": "2 Al", "distance_Å": 1.97, "stretching_constant_eV_per_Å2": 1.5}], "principal_stiffnesses_against_moving_that_atom_alone_eV_per_Å2": {"H": [3.5, 4.7, 6.0], "O in the pure crystal": [12.8, 19.9, 25.5]}}, "HSE06": {"mean_conductivity_at_300_K_without_free_carriers_W_per_m_K": {"pure": 36.7, "1e17 per cm³": 36.7, "1e18 per cm³": 36.6, "1e19 per cm³": 36.3, "1e20 per cm³": 33.6, "1e21 per cm³": 22.9}, "defects_per_cm3_that_lower_it_by": {"a tenth": 1.2e+20, "half": "over 1e21"}, "with_1e20_defects_per_cm3": {"fall_at_300_K_percent": 8.4, "added_thermal_resistivity_at_300_K_m_K_per_kW": 2.5, "conductivity_at_300_K_with_part_of_the_scattering_W_per_m_K": {"the change of mass alone": 36.3, "the change of the bonds alone": 32.8}, "other_conductivities_W_per_m_K": {"across c, at 300 K": {"pure": 36.7, "with_defects": 33.6}, "along c, at 300 K": {"pure": 36.6, "with_defects": 33.5}, "at 200 K": {"pure": 71.3, "with_defects": 61.3}, "at 400 K": {"pure": 25.2, "with_defects": 23.7}, "at 600 K": {"pure": 15.9, "with_defects": 15.4}, "with boundaries that limit free paths to 20 nm, at 300 K": {"pure": 12.9, "with_defects": 11.9}, "with boundaries that limit free paths to 100 nm, at 300 K": {"pure": 21.5, "with_defects": 19.4}, "with boundaries that limit free paths to 1000 nm, at 300 K": {"pure": 30.5, "with_defects": 27.6}}, "below_which_half_of_the_heat_is_carried_by_relaxation_times_at_300_K": {"frequency_THz": {"pure": 5.1}, "free_path_nm": {"pure": 51}}, "mean_scattering_rates_of_phonons_at_300_K_per_ns": {"2 THz": {"by_the_defects": 0.3, "by_their_mass_alone": 0.021, "by_their_bonds_alone": 0.28, "in_the_pure_crystal": 35}, "3 THz": {"by_the_defects": 1.6, "by_their_mass_alone": 0.098, "by_their_bonds_alone": 1.6, "in_the_pure_crystal": 80}, "4 THz": {"by_the_defects": 5.2, "by_their_mass_alone": 0.29, "by_their_bonds_alone": 5.7, "in_the_pure_crystal": 140}, "6 THz": {"by_the_defects": 30, "by_their_mass_alone": 1.2, "by_their_bonds_alone": 68, "in_the_pure_crystal": 280}, "8 THz": {"by_the_defects": 64, "by_their_mass_alone": 2.4, "by_their_bonds_alone": 78, "in_the_pure_crystal": 380}, "12 THz": {"by_the_defects": 92, "by_their_mass_alone": 12, "by_their_bonds_alone": 83, "in_the_pure_crystal": 380}}}, "lowest_resonance": {"frequency_THz": 11}, "the_guest's_neighbours": [{"to": "2 Al", "distance_Å": 1.91, "stretching_constant_eV_per_Å2": -0.1}, {"to": "2 Al", "distance_Å": 2.16, "stretching_constant_eV_per_Å2": -1.3}], "O's_neighbours_in_the_pure_crystal": [{"to": "2 Al", "distance_Å": 1.85, "stretching_constant_eV_per_Å2": 6.4}, {"to": "2 Al", "distance_Å": 1.97, "stretching_constant_eV_per_Å2": 1.4}], "principal_stiffnesses_against_moving_that_atom_alone_eV_per_Å2": {"H": [3.4, 4.8, 6.0], "O in the pure crystal": [12.7, 19.8, 25.4]}}, "PBEsol": {"mean_conductivity_at_300_K_without_free_carriers_W_per_m_K": {"pure": 35.9, "1e17 per cm³": 35.9, "1e18 per cm³": 35.9, "1e19 per cm³": 35.6, "1e20 per cm³": 32.9, "1e21 per cm³": 22.3}, "defects_per_cm3_that_lower_it_by": {"a tenth": 1.2e+20, "half": "over 1e21"}, "with_1e20_defects_per_cm3": {"fall_at_300_K_percent": 8.5, "added_thermal_resistivity_at_300_K_m_K_per_kW": 2.6, "conductivity_at_300_K_with_part_of_the_scattering_W_per_m_K": {"the change of mass alone": 35.5, "the change of the bonds alone": 32.1}, "other_conductivities_W_per_m_K": {"across c, at 300 K": {"pure": 36.1, "with_defects": 33.1}, "along c, at 300 K": {"pure": 35.5, "with_defects": 32.4}, "at 200 K": {"pure": 69.5, "with_defects": 59.7}, "at 400 K": {"pure": 24.7, "with_defects": 23.2}, "at 600 K": {"pure": 15.6, "with_defects": 15.0}, "with boundaries that limit free paths to 20 nm, at 300 K": {"pure": 12.7, "with_defects": 11.7}, "with boundaries that limit free paths to 100 nm, at 300 K": {"pure": 21.2, "with_defects": 19.1}, "with boundaries that limit free paths to 1000 nm, at 300 K": {"pure": 29.9, "with_defects": 27.1}}, "below_which_half_of_the_heat_is_carried_by_relaxation_times_at_300_K": {"frequency_THz": {"pure": 5.0}, "free_path_nm": {"pure": 49}}, "mean_scattering_rates_of_phonons_at_300_K_per_ns": {"2 THz": {"by_the_defects": 0.32, "by_their_mass_alone": 0.023, "by_their_bonds_alone": 0.31, "in_the_pure_crystal": 36}, "3 THz": {"by_the_defects": 1.7, "by_their_mass_alone": 0.11, "by_their_bonds_alone": 1.7, "in_the_pure_crystal": 81}, "4 THz": {"by_the_defects": 5.7, "by_their_mass_alone": 0.32, "by_their_bonds_alone": 6.3, "in_the_pure_crystal": 140}, "6 THz": {"by_the_defects": 34, "by_their_mass_alone": 1.4, "by_their_bonds_alone": 74, "in_the_pure_crystal": 280}, "8 THz": {"by_the_defects": 62, "by_their_mass_alone": 2.6, "by_their_bonds_alone": 72, "in_the_pure_crystal": 360}, "12 THz": {"by_the_defects": 89, "by_their_mass_alone": 14, "by_their_bonds_alone": 83, "in_the_pure_crystal": 380}}}, "lowest_resonance": {"frequency_THz": 10}, "the_guest's_neighbours": [{"to": "2 Al", "distance_Å": 1.91, "stretching_constant_eV_per_Å2": 0.2}, {"to": "2 Al", "distance_Å": 2.16, "stretching_constant_eV_per_Å2": -1.1}], "O's_neighbours_in_the_pure_crystal": [{"to": "2 Al", "distance_Å": 1.86, "stretching_constant_eV_per_Å2": 6.4}, {"to": "2 Al", "distance_Å": 1.97, "stretching_constant_eV_per_Å2": 1.6}], "principal_stiffnesses_against_moving_that_atom_alone_eV_per_Å2": {"H": [3.0, 4.4, 5.7], "O in the pure crystal": [11.6, 18.5, 23.9]}}}, "agreement": "At 300 K, 1e20 of these defects per cm³ lower the mean conductivity by 9% in r²SCAN, 8.4% in HSE06 and 8.5% in PBEsol. So the methods agree closely on the added resistivity, whose largest value is 1.03 times the smallest. Beside that of the O that it replaces, the guest's mean stiffness is 76% lower in r²SCAN, 75% lower in HSE06 and 76% lower in PBEsol. In every method the change of the bonds alone scatters more than that of mass. The lowest resonance is at 11 THz in r²SCAN, 11 THz in HSE06 and 10 THz in PBEsol.", "structure": {"host": {"cell_in_Å": {"r²SCAN": {"a": 4.754, "c": 12.98}, "HSE06": {"a": 4.751, "c": 12.973}, "PBEsol": {"a": 4.773, "c": 13.008}}, "sites_in_r²SCAN": [["Al", "12c", 0.0, 0.0, 0.1482], ["O", "18e", 0.3063, 0.0, 0.25]], "starting_structure": "a measured one from the Crystallography Open Database"}, "the_guest's_place_in_r²SCAN_as_fractions_of_the_cell": [0.331, 0.0, 0.25], "nearby_atoms_in_r²SCAN_in_Å_from_the_guest_with_x_along_a_and_y_in_the_plane_of_a_and_b": [["H", 0.0, 0.0, 0.0], ["Al", 0.86, 1.43, -0.91], ["Al", 0.86, -1.43, 0.91], ["Al", -1.65, 0.01, -1.39], ["Al", -1.65, -0.01, 1.39], ["O", -2.25, 1.22, -0.01], ["O", -2.25, -1.22, 0.01], ["O", -0.65, 1.35, -2.13], ["O", -0.65, -1.35, 2.13], ["O", 1.52, 0.12, -2.15], ["O", 1.52, -0.12, 2.15], ["O", -0.83, -1.45, -2.13], ["O", -0.83, 1.45, 2.13], ["O", 2.44, -1.26, 0.0], ["O", 2.44, 1.26, 0.0], ["O", 0.08, 2.84, -0.01], ["O", 0.08, -2.84, 0.01]]}, "notes": {"on all the methods": ["These values are for this defect alone, spread at random, with no clusters or precipitates. The higher concentrations may be far more than the crystal can dissolve.", "A charged defect comes with free carriers or with other defects that balance its charge, and their own scattering is left out, as is any heat that carriers conduct. For a shallow dopant, the free carriers can scatter more than the dopant does.", "The charge's pull on the ions is included only within the supercell. In 16 tests in r²SCAN, carrying it on to 11 Å by Coulomb's law typically raised the added resistivity by about 10% (from −4 to +21%), so it's probably a little low here, unless other charges screen that pull. The rates at the lowest frequencies typically rose by half, and at most nearly threefold, while some others fell. In 56 more tests it moved the lowest resonance by over 10% in about a tenth, and at most by a factor of two.", "Spin–orbit coupling is left out.", "In r²SCAN, the added resistivity at 1e20 per cm³ changes by 0.28% without the finest mesh of wavevectors, by relaxation times, and by 1.3% if the second neighbours' own force constants come from the strain alone.", "One of the pure crystal's shear moduli can be found from its long waves in two ways, which elasticity requires to agree. As speeds of sound, they differ by 7% in r²SCAN, probably from errors in the supercell's most distant force constants. ", "The pure crystal's own force constants and scattering rates were calculated once beforehand, in 304 core-hours, which the runs below leave out.", "VASP prints its BRMIX warning once in a charged cell's first, rough run, since that starts from neutral atoms' density. That one is harmless."]}, "run_times": ["r²SCAN relaxation in VASP, 2 runs (80 to 160 atoms): 269 to 599 s each on 16 vCPUs (Intel Xeon).", "r²SCAN force constants in VASP, 3 runs (80 to 160 atoms): 737 to 2,068 s each on 16 vCPUs (AMD EPYC, Intel Xeon).", "the change in the force constants, and the supercell's stability, 4 runs: 1 to 3 s each on 4 vCPUs (AMD EPYC).", "the T-matrix, and the Boltzmann equation in phono3py, 3 runs: 191 to 235 s each on 16 vCPUs (AMD EPYC, Intel Xeon).", "the scattering's phase shifts, for any resonances, 3 runs: 69 to 102 s each on 16 vCPUs (AMD EPYC).", "HSE06 relaxation in VASP (80 atoms): 519 s on 16 vCPUs (AMD EPYC).", "HSE06 force constants in VASP (80 atoms): 2,692 s on 16 vCPUs (Intel Xeon).", "PBEsol relaxation in VASP (80 atoms): 73 s on 16 vCPUs (AMD EPYC).", "PBEsol force constants in VASP (80 atoms): 371 s on 16 vCPUs (AMD EPYC)."]}